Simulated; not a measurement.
{"formula": "Sc2Ir", "space_group": "Fd-3m", "property": "Bader charges", "method": {"name": "r²SCAN, with Bader's analysis of the density", "program": "our DFT code", "known_error": "In our tests on over 100 crystals, our DFT code's and VASP's mean charges of an element differed by 0.01 e in the median, and by about 0.3 e at most, in perchlorates, where our DFT code's match a calculation with all the electrons."}, "notes": ["Sites are numbered by element in the order of the structure's list, and are given only where an element's atoms differ by 0.05 e or more.", "A Bader charge is not an oxidation state: in a salt it's usually smaller, and in an alloy it also counts how the atoms share the space.", "Our own script averages the atoms' charges, and gives any maximum of the density on a bond between two like atoms of a non-metal or metalloid to those atoms.", "Electrons between the atoms, as in an electride, count as an atom's unless the density has a maximum there.", "The values leave out spin–orbit coupling.", "The remaining notes are on the crystal's structure and ground state.", "A real form can lie above another if it is made at high pressure or temperature. DFT can also misrank two forms, as r²SCAN puts rutile above anatase, and hcp Co above bcc."], "structure": {"origin_choice": 2, "cell": {"a": 12.273}, "sites": [["Sc", "16c", 0, 0, 0], ["Sc", "48f", 0.4367, 0.125, 0.125], ["Ir", "32e", 0.2156, 0.2156, 0.2156]], "relaxed_in": "r²SCAN", "starting_structure": "a calculated one from the Materials Project"}, "values": {"mean_charges_e": {"Sc": 1.36, "Ir": -2.52}, "charges_of_unlike_sites_e": {"Sc1": 1.48, "Sc2": 1.32}, "mean_basin_volumes_Å3": {"Sc": 12.6, "Ir": 30.8}, "electrons_outside_the_atoms_per_formula_unit": 0.2}, "ground_state": {"method": "r²SCAN", "program": "our DFT code", "energy_above_hull_meV_per_atom": 49, "magnetic_order": "none"}, "notes_on_the_results": {"notes": ["The density has maxima away from the nuclei, whose 0.20 electrons per formula unit belong to no atom.", "The basins leave out 3% of the cell, where the density is under 0.001 electrons per bohr³ or belongs to no atom.", "The remaining notes are on the crystal's structure and ground state.", "Another structure of this formula, one built by analogy in space group I4/mcm, lies 23 meV per atom below the crystal."]}, "run_times": {"this_property": ["Our DFT code, r²SCAN single point with Bader charges (24 atoms, 6×6×6 k-mesh): 56 s on 4 vCPUs (AMD EPYC)."]}}